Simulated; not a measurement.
{"formula": "Ca2FeWO6", "space_group": "P2_1/c", "property": "band gap", "method": {"name": "HSE06, without phonons or spin–orbit coupling, but for the values that name the coupling", "program": "dft", "known_error": "In our tests on 44 magnetic insulators of 3d metals, HSE06 missed the measured gap, mostly an edge of absorption, by 0.7 eV on average, and was usually too wide."}, "notes": ["Those differ slightly, which adds to the error of any difference between the runs, and can by itself fail a check.", "Whether the gap is direct is judged in the zone of the magnetic cell, which is twice as large as the crystal's primitive cell and folds its bands.", "That is with the moments along c, and is only an estimate, since a magnet's band edges may be other states in the two methods.", "The remaining notes are on the crystal's structure and ground state.", "r²SCAN+U can choose the wrong magnetic order, or give one to a crystal that really has none."], "caution": "The crystal's structure or ground state is in some doubt; see the notes after the results.", "structure": {"cell": {"a": 5.445, "b": 5.675, "c": 9.448, "beta": 126.05}, "sites": [["Ca", "4e", 0.2629, 0.0599, 0.7473], ["Fe", "2a", 0, 0, 0], ["W", "2d", 0.5, 0, 0.5], ["O", "4e", 0.1588, 0.0317, 0.2576], ["O", "4e", 0.261, 0.6847, 0.0471], ["O", "4e", 0.3723, 0.2181, 0.0528]], "relaxed_in": "r²SCAN+U (U = 2.5 eV on Fe and 3 eV on W)", "starting_structure": "a calculated one from the Materials Project"}, "values": {"band_gap_eV": 2.15, "gap_type": "indirect", "least_direct_gap_eV": 2.27, "band_gap_with_spin_orbit_eV": 2.09, "sizes_of_the_largest_moments_within_atomic_spheres_μB": {"Fe": 3.45}}, "ground_state": {"method": "r²SCAN+U", "program": "dft", "energy_above_hull_meV_per_atom": 0, "band_gap_eV": 1.77, "band_gap_with_spin_orbit_eV": 1.72, "magnetic_order": "antiferromagnetic"}, "notes_on_the_results": {"notes": ["The gap with spin–orbit coupling is HSE06's, less the 0.06 eV that the coupling takes from the gap in r²SCAN+U on this structure.", "The remaining notes are on the crystal's structure and ground state.", "The lowest calculated mixture of competing phases rests on the fitted energy of Fe, with which that metal's compounds are usually off by 0.1 eV for each of its atoms, and seldom by over 0.3. Alloys and other metal-rich compounds of Fe are left out in r²SCAN+U, and one of them might lower the mixture."]}, "run_times": {"this_property": ["HSE06 single point with band energies (40 atoms, 18 k-points, bands at 8 k-points, spin-polarised): 3.4 min on 32 vCPUs (Intel Xeon).", "PBEsol+U single point (40 atoms, 9 k-points, spin-polarised): 9 s on 16 vCPUs (AMD EPYC).", "PBEsol+U single point (40 atoms, 9 k-points, spin-polarised): 16 s on 4 vCPUs (Intel Xeon 6975P-C).", "PBEsol+U search for the lowest filling of the orbitals (40 atoms, 9 k-points, spin-polarised, light settings): 3.0 min on 4 vCPUs (Intel Xeon 6975P-C).", "HSE06 single point with band energies (40 atoms, 18 k-points, bands at 8 k-points, spin-polarised): 15 min on 32 vCPUs (Intel Xeon).", "Together these used 10 vCPU-hours."]}}